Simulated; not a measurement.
{"formula": "Bi4As3Te", "space_group": "Pm", "property": "plasma frequency and Fermi velocity", "method": {"name": "r²SCAN+rVV10", "program": "The DFT code and BoltzTraP2 26.3.1", "known_error": "In our tests on 28 metals, its plasma frequencies missed the measured ones by 13% in the median and were mostly too high, most of all in the magnets Fe and FeSn, at 1.7 and 2.6 times the measured."}, "notes": ["BoltzTraP2 interpolated the bands from 1743 irreducible k-points. The sums over the Fermi surface are at 300 K, without spin–orbit coupling. The plasma frequency is Drude's, unscreened. All electrons are taken to have one mean free path λ, which isn't calculated. Correlations that make electrons heavier are left out."], "structure": {"cell": {"a": 7.673, "b": 4.139, "c": 7.684, "beta": 106.82}, "sites": [["Bi", "1a", 0, 0, 0], ["Bi", "1a", 0.4686, 0, 0.4641], ["Bi", "1b", 0.0234, 0.5, 0.4838], ["Bi", "1b", 0.5097, 0.5, 0.0032], ["As", "1a", 0.2374, 0, 0.6874], ["As", "1a", 0.7381, 0, 0.1937], ["As", "1b", 0.2456, 0.5, 0.2037], ["Te", "1b", 0.7452, 0.5, 0.7007]], "relaxed_in": "r²SCAN+rVV10", "starting_structure": "a calculated one from the Alexandria database"}, "values": {"plasma_frequency_eV": 4.41, "rms_fermi_velocity_1e5_m_per_s": 7.55, "resistivity_times_mean_free_path_1e-16_ohm_m2": 21.2, "lowest_plasma_frequency_eV": 3.82, "highest_plasma_frequency_eV": 5.39, "resistivity_times_mean_free_path_along_best_axis_1e-16_ohm_m2": 15.3, "resistivity_times_mean_free_path_along_worst_axis_1e-16_ohm_m2": 26.5}, "ground_state": {"method": "r²SCAN+rVV10", "program": "dft", "energy_above_hull_meV_per_atom": 66, "magnetic_order": "none"}, "notes_on_the_results": {"notes": ["The plasma frequency is 5.39 eV at 10° from the normal to the bc plane, 3.85 along b and 3.82 at 10° from c, with a root mean square of 4.41.", "The resistivity times λ is 15.3 × 10⁻¹⁶ Ω m² at 4° from the normal to the bc plane, 26.1 along b and 26.5 at 4° from c, with a harmonic mean of 21.2."]}, "run_times": {"this_property": ["r²SCAN+rVV10 single point with band energies, 7 runs (8 atoms, 200 k-points): from 11 s (bands at 250 k-points) to 74 s (bands at 1,743 k-points) on 16 vCPUs (AMD EPYC), summing to 3.4 min.", "BoltzTraP2, band interpolation and Boltzmann transport, 4 runs (8 atoms): from 7 s (4 bands, 91 irreducible k-points) to 17 s (5 bands, 1,743 irreducible k-points) on 4 vCPUs (Intel Xeon), summing to 42 s.", "Together these used 57 vCPU-minutes."]}}